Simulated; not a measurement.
{"formula": "Ba4InTe5", "space_group": "I4", "property": "orbital make-up of the electronic states", "method": {"name": "r²SCAN+rVV10, with Löwdin's projections of the states", "program": "our DFT code", "known_error": "In our tests on 61 crystals, our DFT code and VASP agreed within 0.05 eV on a centre and 1 point on a share nine times in ten, but another choice of orbitals often changes a share by 10 to 60% of itself, and typically moves a centre by 0.1 eV, or by 0.3 for an early metal's d and 0.7 for a metal's p."}, "notes": ["Our DFT code projects the states on free atoms' orbitals, made orthogonal by Löwdin's method, and our own script averages over energy, so counts and shares are approximate.", "A shell's centre is the mean energy of the middle 80% of its filled states, over all its element's atoms, and its marks are the means around their 10% and 90% points. Its count includes its share of the bonds, so a formally empty shell has one too.", "Energies are from the valence-band top, and states are counted down to −17 eV. A shell may have gaps between its marks, so its centre is a mean and needn't be a level. Weight in a distant band can pull a mark far out, and the centre too.", "The shares of the highest filled and the lowest empty state are means over any states that are degenerate with them. Those within 0.3 eV can differ, since a flatter band nearby can outweigh that state.", "The rest of the states lies in shells that aren't named, such as most elements' outer s, or in no orbital, as between the atoms. Most metals' empty p shells aren't projected on, so their neighbours' counts and shares take in part of that weight.", "The empty d shell of Ba is projected on for the shares, and not for the counts.", "The d shell of Ba is wide enough to take in part of the neighbours' states, so its weight in the filled states can be too high.", "These states are calculated without spin–orbit coupling, which would split Ba 5p, In 5p and Te 5p.", "The remaining notes are on the crystal's structure and ground state.", "r²SCAN+rVV10 can choose the wrong magnetic order, or give one to a crystal that really has none."], "caution": "The crystal's structure or ground state is in some doubt; see the notes after the results.", "structure": {"cell": {"a": 10.897, "c": 6.958}, "sites": [["Ba", "8c", 0.0974, 0.3, 0], ["In", "2a", 0, 0, 0.4606], ["Te", "2a", 0, 0, 0.0353], ["Te", "8c", 0.0958, 0.2869, 0.5004]], "relaxed_in": "r²SCAN+rVV10", "starting_structure": "a calculated one from the Alexandria database"}, "values": {"filled_shells": {"Ba 5p": {"electrons_per_atom": 6.0, "centre_eV": -13.24, "lower_mark_eV": -13.4, "upper_mark_eV": -12.8}, "In 5s": {"electrons_per_atom": 1.5, "centre_eV": -4.09, "lower_mark_eV": -6.6, "upper_mark_eV": -0.1}, "In 5p": {"electrons_per_atom": 1.5, "centre_eV": null, "lower_mark_eV": null, "upper_mark_eV": -1.5}, "Te 5s": {"electrons_per_atom": 1.8, "centre_eV": -10.13, "lower_mark_eV": -11.1, "upper_mark_eV": -9.8}, "Te 5p": {"electrons_per_atom": 5.2, "centre_eV": -1.72, "lower_mark_eV": -2.9, "upper_mark_eV": -1.1}}, "shares_within_0.3_eV_of_the_valence_band_top_percent": {"Te 5p": 45, "In 5s": 31, "Ba 5d": 14, "In 5p": 5, "Te 5s": 2, "the rest": 3}, "shares_within_0.3_eV_of_the_conduction_band_bottom_percent": {"In 5s": 38, "Te 5p": 35, "Ba 5d": 18, "In 5p": 5, "Te 5s": 1, "the rest": 3}, "shares_of_the_highest_filled_state_percent": {"Te 5p": 51, "In 5s": 30, "Ba 5d": 11, "In 5p": 4, "Te 5s": 1, "the rest": 3}, "shares_of_the_lowest_empty_state_percent": {"In 5s": 36, "Te 5p": 36, "Ba 5d": 18, "In 5p": 5, "Te 5s": 2, "the rest": 3}}, "ground_state": {"method": "r²SCAN+rVV10", "program": "our DFT code", "energy_above_hull_meV_per_atom": 96, "magnetic_order": "antiferromagnetic"}, "notes_on_the_results": {"notes": ["Part of In 5p lies far down, among the s bands, which pull its lower mark down to −10.5 eV, and can pull its centre too, which comes out at −3.62 eV, so neither is given as a value.", "The highest energy at which Ba 5p holds most of the states is −13.11 eV, and the next band begins 2.35 eV above that.", "The remaining notes are on the crystal's structure and ground state.", "The ground state's band edges weren't searched for again with spin–orbit coupling, so its gap with that may be too wide.", "In r²SCAN+rVV10, a gap as narrow as this crystal's is often half the real one, or less."]}, "run_times": {"this_property": ["Our DFT code, r²SCAN+rVV10 single point with density of states, 2 runs (20 atoms, 48 k-points, 245-point k-mesh for the density of states, spin-polarised): 9.3 to 9.5 min each on 16 vCPUs (AMD EPYC).", "Of these, the runs added for the analysis of the shells (methods run: r²SCAN+rVV10) used 2.5 vCPU-hours.", "Of these, the runs added for the analysis of the band edges (methods run: r²SCAN+rVV10) used 2.5 vCPU-hours.", "A calculation may also rest on runs that weren't added for it."]}}